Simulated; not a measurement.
{"formula": "K4CuSi2O7", "space_group": "P-1", "property": "effective masses", "method": {"name": "r²SCAN without spin–orbit coupling or phonons, as the bare bands' conductivity masses, averaged over each edge's carriers at 300 K", "program": "The DFT code and BoltzTraP2 26.3.1"}, "notes": ["A carrier's mass is the harmonic mean over directions.", "The distance to the next band is the least at one k-point, among the states within 0.1 eV of the edge.", "The moments are held in their order, which a real crystal may have lost at 300 K. Another order, even of nearly the same energy, can halve or double a heavy mass.", "Values are capped at 50 mₑ. A heavier mass is only rough, and the interpolation's noise can make it far too light.", "The remaining notes are on the crystal's structure and ground state.", "r²SCAN can choose the wrong magnetic order, or give one to a crystal that really has none."], "caution": "Some of these results are doubtful; see the notes after them.", "structure": {"cell": {"a": 6.049, "b": 6.796, "c": 6.867, "alpha": 113.89, "beta": 99.69, "gamma": 106.63}, "sites": [["K", "2i", 0.1864, 0.4298, 0.7847], ["K", "2i", 0.4307, 0.9532, 0.7199], ["Cu", "1a", 0, 0, 0], ["Si", "2i", 0.2787, 0.4263, 0.2745], ["O", "1h", 0.5, 0.5, 0.5], ["O", "2i", 0.0179, 0.2638, 0.2736], ["O", "2i", 0.2867, 0.6576, 0.2628], ["O", "2i", 0.3174, 0.2325, 0.0569]], "relaxed_in": "r²SCAN", "starting_structure": "a calculated one from the Open Quantum Materials Database"}, "values": {"electron_mass_mₑ": "over 50", "electron_masses_by_direction_mₑ": {"at 13° from a": "over 50", "at 21° from [110]": "over 50", "at 8° from the normal to the ab plane": "over 50"}, "electron_density_of_states_mass_mₑ": 22, "effective_density_of_conduction_states_at_300_K_per_cm3": 2.5e+21, "distance_to_the_next_conduction_band_of_its_spin_eV": 1.47, "hole_mass_mₑ": "over 50", "hole_masses_by_direction_mₑ": {"at 18° from [110]": 24, "at 14° from [1−10]": "over 50", "at 8° from the normal to the ab plane": "over 50"}, "hole_density_of_states_mass_mₑ": 18, "effective_density_of_valence_states_at_300_K_per_cm3": 1.9e+21, "distance_to_the_next_valence_band_of_its_spin_eV": 0.81}, "ground_state": {"method": "r²SCAN", "program": "dft", "energy_above_hull_meV_per_atom": 13, "magnetic_order": "antiferromagnetic"}, "notes_on_the_results": {"notes": ["Electrons: 150 mₑ at 13° from a, 240 at 21° from [110] and 880 at 8° from the normal to the ab plane, with a harmonic mean of 250. Their density-of-states mass, with all bands and valleys, is 21.5 mₑ. At the edge's own wavevector, the next band of its spin lies 2.59 eV higher. Among the states within 0.1 eV of the edge, that vertical distance falls to about 1.47 eV.", "Holes: 24.4 mₑ at 18° from [110], 78 at 14° from [1−10] and 450 at 8° from the normal to the ab plane, with a harmonic mean of 54. Their density-of-states mass, with all bands and valleys, is 17.6 mₑ. At the edge's own wavevector, the next band of its spin lies 0.89 eV lower. Among the states within 0.1 eV of the edge, that vertical distance falls to about 0.81 eV.", "The gap of these bands, 1.71 eV, is well under HSE06's, 3.84, but HSE06 can overstate the gaps of such compounds, so either may be the nearer.", "The magnetic cell is twice as large as the crystal's primitive cell. That folds the bands, so the next band can be the same one, brought from another wavevector.", "The remaining notes are on the crystal's structure and ground state.", "Without a U, the gap in r²SCAN of a compound with moments on an open d shell can be several times too narrow."], "on_the_method": {"known_error": "We have no test on magnets or on bands as narrow as its electrons' and holes', whose masses depend strongly on the functional, and whose real carriers often hop as small polarons."}}, "run_times": {"this_property": ["r²SCAN single point with band energies, 5 runs (28 atoms, 90 k-points, spin-polarised): from 32 s (bands at 1 k-point) to 2.2 min (bands at 320 k-points) on 16 vCPUs, summing to 5.6 min.", "BoltzTraP2, band interpolation and Boltzmann transport (28 atoms, 4 bands, 62 irreducible k-points): 3 s on 4 vCPUs (AMD EPYC).", "Together these used 90 vCPU-minutes."]}}